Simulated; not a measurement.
{"defect": "a dangling bond on Si, backed by three Si", "passivant": "F", "place": "0.8 Å into the Si from interface 1, the upper (001) face of Si under SiO₂", "stack": "HfO₂/SiO₂ on Si(001) (model 2)", "series": ["one dangling bond's passivants (at H106, a dangling bond on Si, backed by three Si) in a stack of HfO₂/SiO₂ on Si(001) (model 2), by the passivant", "F on the dangling bonds in a stack of HfO₂/SiO₂ on Si(001) (model 2)"], "model": "The clean cell has 289 atoms and is 10.9 × 10.9 Å in the plane. It repeats 16 Å of Si, 6 Å of amorphous SiO₂, 11 Å of amorphous HfO₂ and 6 Å of amorphous SiO₂, with no vacuum. The cell is a periodic stack of 16 Å of Si(001), at its own r²SCAN lattice in the plane, and 11 Å of amorphous HfO₂, of about 9.3 g/cm³, with 6 Å of amorphous SiO₂ between them on each side. The channel's two faces have 24 Si–O and 4 Si–H bonds, and 2 Si–Si between their own atoms. The film has just enough oxygen to close every shell. The learned potentials NEP89 and PET-MAD melted the film and cooled it over about 160 ps, with restraints that kept the faces' chosen bonds, the layers and a small dipole, and kept it from crystallising. It was chosen from several such quenches for a clean gap and a weak field in the channel, in r²SCAN. r²SCAN made and undid 48 defects in it, to let it settle, and relaxed its atoms and its period. A real interface has many local structures, and this is only one model. The disorder of so small a cell leaves a built-in field of about 0.6 V/nm in the film, in HSE06, which shifts its levels with depth.", "method": "Plane-wave PAW DFT in our DFT code, with waves that fade out about a cutoff of 510 eV and end at 561, the one k-point (¼, ¼, ¼) and 0.01 eV of Gaussian smearing. The meta-GGA r²SCAN and the screened hybrid HSE06 each relaxed all the atoms, at a fixed lattice. The learned potential PET-MAD, which knows no charge, relaxed 11 starts of the bare defect and 40 with the passivant, and proposed their forms. Rough neutral single points, and then the relaxed states' orbitals, suggested which charges could be stable with the Fermi level between about -1.6 and 2.7 eV on HSE06's scale below. No charge past ±4 was tried, nor past ±2 in a cell that differs from the clean one only by an O atom or an added H. r²SCAN relaxed the likeliest forms, and any that were built by rule, with the charge +1, 0 or −1 when bare and 0, −1 or −2 with the passivant. In each charge that the passivated one held, it also relaxed any new form among the lowest two that another learned potential found from those forms and 32 or more distortions. For the passivated defect that search had two rounds, whose starts and forms are counted together, repeats included. The second had more and other distortions, and handed up to twice as many forms to r²SCAN. HSE06 relaxed the lowest of them, and further starts. Each charge's lowest state was then solved again with a free spin and a search for lower electronic states. A charge counts only if it stays at the defect, and its periodic images are removed by this study's own solution of Komsa and Pasquarello's model for layered dielectrics. The single points are only of the charges that HSE06 holds. So small a cell can't show a shallow level. A layer's band edges are calculated apart, in the same functional on a k-mesh, and lined up by the potential at its inner atoms. They are the bulk material's, and lack a thin layer's confinement, though a monolayer's are those of the lone sheet. A crystal's have r²SCAN's shift from spin–orbit coupling, which nothing else has, and a glass's lie in the tails of its bands. No energy has vibrations or temperature.", "known_errors": "Against 10 measured activation energies of H₂'s reaction with dangling bonds and of the H's loss, with zero-point terms, HSE06 was 0.35 eV off on average (16% of their size). That missed our marks, but beat predicting no change between like cases. The others' mean misses were: HISS 0.36 eV (17%), r²SCAN 0.39 eV (18%). At the Si and Ge of a channel, its barriers counted from H₂ in the gas were on average 0.33 eV too low (21%), and its energies to free an H atom 0.48 eV too high (18%). Some of the measured barriers count from H₂ dissolved in the oxide, which could move that first error by 0.1 eV (6%) either way. Those are all in Si, SiGe, SiC or SiO₂, and no other material's, passivant's or step's energy was checked. r²SCAN's anharmonic X–H stretches were on average 2.6% from 12 measured ones, some of them on free surfaces. That failed our check, as it did no better between like cases than predicting no change. Against 10 measured levels of dangling bonds at Si and SiC under SiO₂, HSE06 was 0.58 eV off on average (28% of the gap). That failed our check, as it did no better between like cases than predicting no change. On Si its +1/0 levels were on average 0.31 eV too low (28%), and its 0/−1 levels 0.13 eV too high (12%). On SiC those of a C adatom over a second-layer C, which may not be the measured centre, were 2.01 eV too high (62%). Against 46 measured levels of main-group defects in bulk crystals, placed in the middle of such stacks' channels, HSE06 gave a value for 43, and was 0.13 eV off on average (7% of the gap). That missed our marks, but beat predicting no change between like cases. Against 24 measured levels of transition metals placed likewise, HSE06 was 0.18 eV off on average (13% of the gap). That passed our check. Against 9 measured levels in insulators, which are less surely assigned, HSE06 gave a value for 7, and was 0.54 eV off on average (8% of the insulator's calculated gap), mostly too low. That missed our marks, but beat predicting no change between like cases. Against 36 measured valence offsets at insulators, HSE06 was 0.73 eV off on average (36% of their size), mostly too low. That missed our marks, but beat predicting no change between like cases. HSE06's isotropic hyperfine couplings were a median of 22% from 9 measured ones. That missed our marks, but beat predicting no change between like cases. This stack's HSE06 barrier for holes from Si into amorphous SiO₂, as a mean over its interfaces, is 0.63 eV (14%) under the median of 4 laboratories' measurements. This stack's HSE06 barrier for holes from amorphous HfO₂ into amorphous SiO₂, as a mean over its interfaces, is 0.32 eV (32%) under the median of 2 laboratories' measurements. This stack's HSE06 barrier for electrons from the valence edge of Si into amorphous SiO₂, as a mean over its interfaces, is 0.60 eV (14%) under the median of 2 laboratories' measurements. A 4×4 k-mesh moved r²SCAN's formation energies of seven defects by up to 0.03 eV (about 1%) in a stack on Si that is 12 Å wide, and a Si vacancy's by 0.18 eV (about 5%) in one of 11 Å. The search for forms had one round unless the method says two, and it can miss a lower one, above all in a glass. After one round, a harder search put some charge over 0.1 eV lower in r²SCAN in 18 of 70 random defects, by 0.55 eV on average (19% of those formation energies) and up to 1.3. After two, a third round did so in 8 of 50 others, by 0.47 eV on average (23% of those formation energies) and up to 1.0. A state with fewer than two unpaired electrons had our DFT code's light search for lower electronic states, and its standard one lowered none of 180 such states. In 139 defects, VASP's r²SCAN levels on the same structures differed by 0.02 eV on average (0.8% of the first layer's HSE06 gap). In 73 cases drawn at random, a wider search from another seed found a passivated form over 0.1 eV lower in r²SCAN for 21, by up to 3.44 eV (74% of its binding energy). In 69 cases, VASP's r²SCAN binding energy on the same structures differed by 0.03 eV on average (0.5%).", "notes": ["The stack was built round an H atom at this site, so a larger passivant may have less room than one that was there as the insulator grew.", "In each charge the search preferred forms in which the passivant stays as a cap on that atom. One with other bonds can be lower.", "The lone interstitial: In HSE06's charge +1 it brings the new bonds Si55–F290 and Si64–F290. In HSE06's charge −1 it brings the new bond Si57–F290.", "With the passivant: Other charges were tried only in r²SCAN, which gave none that HSE06 took up. This cell can't show a shallow level.", "With the passivant: The defect may have further levels in its own layer's wider gap, since a charge whose orbital lies in the bands of Si can't be kept on it here."], "conventions": "Edges, levels and orbitals count from each functional's own valence edge of Si, where that layer comes nearest to the bare defect, though a lone interstitial inside that layer counts from the edge at its own place. A built-in field makes that edge vary with depth, which moves any energy that changes the charge. A binding energy is what it takes to remove the passivant, and a reaction energy is negative where passivation gives energy off. An energy at an edge or at mid-gap has the Fermi level there in Si, and each defect in its lowest held charge. Atoms keep their numbers in the clean stack, added ones follow those, and z runs across the layers. Each near atom is at its periodic image nearest the defect, so a bond may cross the cell's edge. An IAO charge is an atom's charge in our DFT code's intrinsic atomic orbitals.", "band_edges_eV": {"HSE06": {"Si": {"valence": 0.0, "conduction": 1.13}, "amorphous SiO₂": {"valence": -3.97, "conduction": 3.51}, "amorphous HfO₂": {"valence": -3.33, "conduction": 2.23}}, "HISS": {"Si": {"valence": 0.0, "conduction": 1.41}, "amorphous SiO₂": {"valence": -4.48, "conduction": 4.06}, "amorphous HfO₂": {"valence": -3.78, "conduction": 2.58}}, "TASK": {"Si": {"valence": 0.0, "conduction": 1.0}, "amorphous SiO₂": {"valence": -3.74, "conduction": 4.76}, "amorphous HfO₂": {"valence": -3.06, "conduction": 2.26}}, "r²SCAN": {"Si": {"valence": 0.0, "conduction": 0.76}, "amorphous SiO₂": {"valence": -3.36, "conduction": 3.01}, "amorphous HfO₂": {"valence": -2.78, "conduction": 1.66}}, "G₀W₀ from HSE06, in the bulk crystal, on HSE06's scale, with no like correction to the defect's levels": {"known_error": "G₀W₀'s edges aren't shown to be better than the hybrids'. It has no vertex terms or vibrations, its gap of Si is 1.41 eV, or 26% over the 1.12 measured at room temperature, and a start from r²SCAN made seven crystals' gaps 6 to 15% narrower.", "Si": {"valence": -0.55, "conduction": 0.86}}}, "binding_energy_eV": {"against a free F atom": {"with both in charge 0": {"HSE06": 5.69, "HISS": 5.8, "r²SCAN": 5.82}, "at the valence edge": {"HSE06": 5.64, "HISS": 5.65, "r²SCAN": 5.82}, "at mid-gap": {"HSE06": 5.69, "HISS": 5.8, "r²SCAN": 5.82}, "at the conduction edge": {"HSE06": 5.37, "HISS": 5.55, "r²SCAN": 5.62}}, "against interstitial F, as found at one place 6.6 Å into the Si": {"at the valence edge, where HSE06 gives that the charge +1": {"HSE06": 2.4, "r²SCAN": 2.59}, "at mid-gap, where HSE06 gives that the charge +1": {"HSE06": 3.01, "r²SCAN": 2.96}, "at the conduction edge, where HSE06 gives that the charge −1": {"HSE06": 2.73, "r²SCAN": 2.87}}}, "reaction_energy_at_mid-gap_eV": {"exchanging atoms with F₂ molecules": {"HSE06": -4.92, "HISS": -5.15, "r²SCAN": -4.96}, "from HF, giving off 1/2 H₂": {"HSE06": -2.01, "HISS": -2.11, "r²SCAN": -2.15}}, "effect on the gap of Si": {"bare, it has a deep level in the gap; with the passivant, it is neutral across the gap": ["HSE06", "HISS", "r²SCAN"]}, "lowest_held_charges_as_the_Fermi_level_rises_through_that_gap": {"bare": {"HSE06": ["+1", "0", "−1"], "HISS": ["+1", "0", "−1"], "TASK": ["0", "−1"], "r²SCAN": ["0", "−1"]}, "passivated": {"HSE06": ["0"], "HISS": ["0"], "r²SCAN": ["0"]}}, "charge_transition_levels_eV": {"bare": {"+1/0": {"HSE06": 0.05, "HISS": 0.15, "TASK": -0.24, "r²SCAN": -0.07}, "0/−1": {"HSE06": 0.81, "HISS": 1.16, "TASK": 0.56, "r²SCAN": 0.55}}, "passivated": "No deep level was found."}, "agreement_of_the_functionals": {"spread_of_the_binding_energy_at_mid-gap": "0.13 eV, or 2% of HSE06's binding energy", "all_give_the_reaction_with_the_elements_one_sign": true, "all_give_one_effect_on_the_gap": true}, "bare_at_mid-gap_in_HSE06": [{"charge": "0", "net_spin_moment_mu_B": 1, "atoms": [{"atom": "Si95", "bonds_angstrom": {"Si84": 2.305, "Si85": 2.317, "Si90": 2.349}, "bond_angles_degrees": [102.1, 110.8, 117.6], "iao_charge": -0.04, "iao_charge_in_the_clean_stack": 0.07}], "largest_move_of_a_host_atom_angstrom": {"within 5 Å": 0.11, "beyond": 0.01}, "hirshfeld_spins": {"Si95": 0.57}, "hyperfine_couplings_MHz": [{"atom": "Si95", "isotope": "Si-29", "isotropic": -264.2, "principal_values": [-401.4, -196.3, -195.1]}, {"atom": "Si76", "isotope": "Si-29", "isotropic": -45.4, "principal_values": [-50.5, -43.9, -41.9]}, {"atom": "Si77", "isotope": "Si-29", "isotropic": -41.1, "principal_values": [-46.4, -39.1, -37.9]}, {"atom": "Si90", "isotope": "Si-29", "isotropic": -6.9, "principal_values": [-13.5, -5.0, -2.1]}], "localised_orbitals": [{"eV": -0.28, "spin": "up", "filling": 1.0, "share_on_the_near_atoms": 0.7, "largest_shares": {"Si95": 0.37, "Si84": 0.06}}, {"eV": 1.17, "spin": "down", "filling": 0.0, "share_on_the_near_atoms": 0.69, "largest_shares": {"Si95": 0.36}}], "included_correction_for_periodic_images_eV": 0.0}], "passivated_in_HSE06": [{"charge": "0", "net_spin_moment_mu_B": 0, "atoms": [{"atom": "F290", "bonds_angstrom": {"Si95": 1.612}, "iao_charge": -0.54}, {"atom": "Si95", "bonds_angstrom": {"F290": 1.612, "Si84": 2.324, "Si85": 2.334, "Si90": 2.381}, "bond_angles_degrees": [100.9, 106.7, 108.4, 111.8, 112.5, 115.3], "iao_charge": 0.62, "iao_charge_in_the_clean_stack": 0.07}], "new_bonds_angstrom": {"Si95–F290": 1.61}, "largest_move_of_a_host_atom_angstrom": {"within 5 Å": 0.03, "beyond": 0.01}, "included_correction_for_periodic_images_eV": 0.0, "near_atoms_angstrom": {"Si95": [-0.18, -0.2, -0.76], "F290": [0.18, 0.2, 0.76], "Si90": [-1.76, -1.98, -0.64], "Si84": [-1.13, 1.55, -1.95], "Si85": [1.61, -1.27, -1.82], "O101": [-1.33, -2.36, 0.93], "Si196": [-0.48, -3.39, 1.85], "Si92": [-2.33, 3.09, -0.67], "O103": [-3.06, 2.4, 0.6], "O243": [-3.01, 0.56, 2.5], "O241": [-1.25, 2.36, 3.04], "O229": [0.95, -3.02, 2.54], "Si76": [-2.53, 0.18, -3.25], "Si77": [0.3, -2.58, -3.29], "O107": [2.43, 3.25, 1.13], "Si80": [2.92, 0.22, -3.13], "O275": [-0.96, 0.1, 4.22], "Si162": [-2.07, 1.11, 3.67], "Si81": [-3.77, -1.23, -1.82]}}], "charges_tried_and_not_held_with_the_passivant": {"r²SCAN": {"−1": "an electron lay in the stack's own empty states, wholly or in part", "−2": "an electron lay in the stack's own empty states, wholly or in part"}}, "run_times": ["r²SCAN relaxation in our DFT code, 30 runs (288 to 290 atoms): 171 to 983 s each on 16 vCPUs (AMD EPYC, Intel Xeon, Intel Xeon 6975P-C).", "search of the defect's forms with the learned potential PET-MAD, 5 runs (288 to 290 atoms): 261 to 489 s each on 16 vCPUs (AMD EPYC, Intel Xeon).", "r²SCAN single point with a search for lower states in our DFT code, 6 runs (288 to 290 atoms): 187 to 774 s each on 32 vCPUs (AMD EPYC, AMD EPYC 9755, Intel Xeon).", "r²SCAN rough single points on the proposed forms in our DFT code, 10 runs (288 to 290 atoms): 103 to 862 s each on 16 vCPUs (AMD EPYC, Intel Xeon, Intel Xeon 6975P-C).", "HSE06 relaxation in our DFT code, 5 runs (289 to 290 atoms): 627 to 4,828 s each on 32 vCPUs (AMD EPYC, Intel Xeon).", "HSE06 single point with a search for lower states in our DFT code, 4 runs (288 to 289 atoms): 66 to 73 s each on one H200.", "HSE06 relaxation in our DFT code, 3 runs (288 atoms): 27 to 42 s each on one H200.", "HISS single point with a search for lower states in our DFT code, 4 runs (288 to 289 atoms): 79 to 122 s each on one H200.", "TASK single point with a search for lower states in our DFT code, 4 runs (288 to 289 atoms): 190 to 699 s each on 32 vCPUs (AMD EPYC).", "r²SCAN relaxation in our DFT code, 4 runs (289 atoms): 14 to 32 s each on one H100.", "relaxations with a learned potential, and not DFT, 6 runs (289 to 290 atoms): 3 to 12 s each on one shared H100.", "r²SCAN single point with a search for lower states in our DFT code (289 atoms): 20 s on one H100.", "HSE06 relaxation in our DFT code, 2 runs (289 to 290 atoms): 26 to 39 s each on one H100.", "HSE06 single point with a search for lower states in our DFT code, 4 runs (289 to 290 atoms): 68 to 77 s each on one H100.", "HISS single point with a search for lower states in our DFT code (289 atoms): 96 s on one H100."]}